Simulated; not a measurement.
{"formula": "MnAg4Au4", "space_group": "I4/mmm", "property": "relaxed structure and formation energy", "method": {"name": "r²SCAN", "program": "dft", "known_error": "On magnetic metals in our tests, it missed measured formation enthalpies by 0.08 eV per atom and volumes by 2% on average. Its competing phases and elements may have used any of our builds. Put on one zero, their energies agreed within 0.13 meV per atom in nine of ten, but about one magnetic run in fifty ended in another state."}, "notes": ["A learned potential took the relaxation's first steps, and DFT finished it. No distortion of lower symmetry was looked for, except any that an order of spins or orbitals brings, so the crystal may be unstable against one.", "The values with spin–orbit coupling rest on a further run, with no atom moved and the spins started along c. All the others leave it out.", "The hull is built from a list of measured and predicted phases of these elements, in the same method. Most of those were relaxed by a learned potential and then loosely by DFT, which in a few left the potential's cell as it was.", "In our tests the cohesive energies of 22 transition metals missed by 0.4 eV per atom on average, and a compound carries its elements' errors in proportion.", "The states at the Fermi level are averaged over about 0.1 eV.", "The formation energy is relative to antiferromagnetic δ-Mn (lower in r²SCAN than its usual form), fcc Ag and fcc Au.", "Our list of phases has no other structure of this formula, so none was compared.", "r²SCAN can give a metal moments that are too large, or that the real one lacks, and can choose the wrong order."], "values": {"formation_energy_eV_per_atom": -0.083, "energy_above_hull_meV_per_atom": 61, "cohesive_energy_eV_per_atom": 3.24, "band_gap_eV": 0.0, "states_at_fermi_level_per_eV_per_atom": 0.3, "unenhanced_sommerfeld_coefficient_mJ_per_K2_per_mol_of_atoms": 0.7, "density_g_per_cm3": 13.64, "volume_Å3_per_atom": 17.23, "magnetic_order": "antiferromagnetic", "kind_of_order_is_decided_in_this_method": true, "net_moment_μB_per_formula_unit": 0.0, "formation_energy_with_spin_orbit_eV_per_atom": -0.081, "band_gap_with_spin_orbit_eV": 0.0, "states_at_fermi_level_with_spin_orbit_per_eV_per_atom": 0.31, "dimensions_of_bonding": 3, "is_polar": false, "nearest_neighbours_Å": {"Mn–Au": 2.82, "Ag–Ag": 2.84}, "neighbours": {"Mn": "4 Au at 2.82 Å and 8 Ag at 2.90 Å [cuboctahedron]", "Ag": "4 Ag (2 at 2.84 and 2 at 2.95 Å), 6 Au at 2.89 Å and 2 Mn at 2.90 Å [cuboctahedron]", "Au": "1 Mn at 2.82 Å, 6 Ag at 2.89 Å and 5 Au (4 at 2.97 and 1 at 2.98 Å) [cuboctahedron]"}, "lowest_mixture_of_other_formulas": [{"formula": "Ag3Au", "space_group": "Pm-3m", "share_of_atoms": 0.356, "formation_energy_eV_per_atom": -0.059, "structure_is_from": "the Materials Project"}, {"formula": "MnAu2", "space_group": "I4/mmm", "share_of_atoms": 0.333, "formation_energy_eV_per_atom": -0.299, "structure_is_from": "the Materials Project"}, {"formula": "Ag4Au3", "space_group": "Immm", "share_of_atoms": 0.311, "formation_energy_eV_per_atom": -0.074, "structure_is_from": "Alexandria"}], "energy_above_that_mixture_meV_per_atom": 61}, "structure": {"cell": {"a": 8.614, "c": 4.18}, "sites": [["Mn", "2a", 0, 0, 0], ["Ag", "8h", 0.3352, 0.3352, 0], ["Au", "8i", 0.3269, 0, 0]], "relaxed_in": "r²SCAN", "before_relaxation": {"source": "a calculated one from the Alexandria database", "space_group": "I4/mmm", "cell": {"a": 8.693, "c": 4.211}, "sites": [["Mn", "2a", 0, 0, 0], ["Ag", "8h", 0.3356, 0.3356, 0], ["Au", "8i", 0.3272, 0, 0]]}}, "notes_on_the_results": {"notes": ["Its electrons could fill whole bands, but these overlap the next by at least 1.66 eV."]}, "run_times": {"relaxation_and_ground_state": ["The learned potential PET-OMat, first guess at the structure, which DFT may not use (9 atoms): 7 s on 4 vCPUs (Intel Xeon).", "r²SCAN single point, 4 runs (9 atoms, spin-polarised): from 7 s (81 k-points) to 22 s (360 k-points, light settings) on 4 vCPUs, summing to 56 s.", "r²SCAN single point, 4 runs (18 atoms, spin-polarised): from 16 s (160 k-points, light settings) to 35 s (288 k-points) on 16 vCPUs (Intel Xeon), summing to 1.8 min.", "r²SCAN relaxation, 4 runs (spin-polarised): from 12 s (9 atoms, 320 k-points, 5 steps) to 44 s (18 atoms, 288 k-points, 5 steps) on 16 vCPUs, summing to 1.8 min.", "r²SCAN single point with band energies (18 atoms, 288 k-points, bands at 124 k-points, spin-polarised): 49 s on 16 vCPUs (Intel Xeon).", "r²SCAN single point with density of states (18 atoms, 96 k-points, 768-point k-mesh for the density of states, spin-polarised): 33 s on 16 vCPUs (Intel Xeon).", "r²SCAN+SOC single point with density of states (18 atoms, 96 k-points, 768-point k-mesh for the density of states): 3.1 min on 16 vCPUs (Intel Xeon).", "Together these used 2.2 vCPU-hours."]}}